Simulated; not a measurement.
{"material": "amorphous Si₄₂Al₃₉B₁₉ oxide", "family": "silicate glasses and oxynitrides", "design": {"base": "Si", "second": "Al", "second_percent": 39, "third": "B", "third_percent": 19, "fourth": null, "fourth_percent": 0, "nitrogen": 0}, "nominal_atomic_percent": {"Al": 14.39, "B": 7.01, "O": 63.1, "Si": 15.5}, "method": "One cell of this glass, which learned potentials quenched from the melt and DFT then relaxed. One cell's values scatter about the glass's. Springs kept the hot anions from pairing. So fast a quench leaves more disorder than a real glass has, and the composition may really crystallise or unmix. VASP then calculated the cells in r²SCAN+rVV10 at one k-point, without spin. A cell counts as relaxed if no force is over 0.15 eV/Å. A learned potential proposes how the ions follow a strain or a field, and directions in which it slides are pinned. That can leave one cell's modulus a fifth too high. The moduli are Voigt's averages, an upper bound. Neighbours are counted within 1.32 times the cation's usual distance to its three nearest anions, and their means are over the cations. The mean bond length averages each kind of bond's median. The formation energy is from the elements' crystals and molecules, whose runs had their own cutoff and k-meshes, with no correction. The electrons' responses are plain r²SCAN's. The spectrum is of independent electrons on a finer mesh, with the empty bands raised by HSE06's shift. Tauc's line is fitted where α is 30,000 to 200,000 per cm, and no gap is given where it ends well below the cells' lowest transitions. The index is at 633 nm, from ε∞ in a finite field, with that spectrum's dispersion.", "check_against_measurements": {"summary": "Against measurements on dense films and bulk glasses of oxides and oxynitrides, this method's mean error, and its root-mean-square error in a change, were: density 1% low and 5% (45 cases); Young's modulus 18% low and 21% (29 cases); index 1% high and 3% (34 cases); dielectric constant κ 3% low and 37% (76 cases); Tauc gap 13% low and 23% (31 cases, and 1 with no value). Over amorphous materials of all sorts, they were 1% high and 2% for 50 bond lengths, and 1% high and 13% for 53 coordination numbers. No formation energy or thermal conductivity was compared.", "properties": {"density": {"bar": "met", "least_change_taken_as_resolved": "12%"}, "Young's modulus": {"bar": "missed, with an error in a change of 21% (23% among films), against a bar of 11% and 64% for predicting no change", "least_change_taken_as_resolved": "26%"}, "refractive index": {"bar": "missed, with an error in a change of 4.1% among films, against a bar of 3.5% and 19% for predicting no change", "least_change_taken_as_resolved": "7%"}, "dielectric constant κ": {"bar": "missed, with an error in a change of 37% (45% among films), against a bar of 15% and 90% for predicting no change", "least_change_taken_as_resolved": "57%"}, "Tauc gap": {"bar": "missed, with an error in a change of 23%, against a bar of 9% and 39% for predicting no change", "least_change_taken_as_resolved": "26%"}, "mean bond length": {"bar": "missed, with an error in a change of 2.7% among films, against a bar of 2% and 22% for predicting no change", "least_change_taken_as_resolved": "4%"}, "mean coordination number": {"bar": "missed, with an error in a change of 13% (15% among films), against a bar of 10% and 69% for predicting no change", "least_change_taken_as_resolved": "17%"}}}, "atoms_in_the_cell": {"Al": 15, "B": 7, "O": 65, "Si": 16}, "density_g_per_cm3": 2.292, "youngs_modulus_gpa": 72.527, "mean_coordination": 3.895, "mean_bond_length_angstrom": 1.645, "formation_energy_ev_per_atom": -2.945, "static_dielectric_constant": 4.441, "refractive_index": 1.502, "tauc_gap_ev": 6.723, "bulk_modulus_gpa": 51.134, "shear_modulus_gpa": 28.699, "electronic_dielectric_constant": 2.23, "hse06_gap_between_levels_at_gamma_ev": 5.671, "failures": [], "structure_from_the_learned_potential": {"cubic_cell_side_angstrom": 11.279, "positions_angstrom": {"Al": [[3.128, 4.8, 9.975], [1.175, 2.211, 5.157], [5.832, 5.074, 10.612], [0.249, 6.733, 9.48], [8.485, 2.455, 7.822], [2.196, 5.093, 4.828], [9.56, 6.374, 2.989], [7.476, 7.326, 6.603], [11.218, 0.453, 11.221], [10.746, 3.647, 3.744], [3.329, 9.413, 4.936], [6.639, 5.3, 2.879], [9.278, 1.577, 5.506], [4.162, 7.736, 11.198], [0.513, 10.346, 5.448]], "B": [[8.713, 3.651, 10.118], [2.162, 5.36, 7.738], [10.793, 6.406, 0.342], [7.223, 3.684, 0.801], [2.055, 2.544, 0.059], [2.683, 0.554, 4.25], [7.689, 7.178, 9.591]], "O": [[2.027, 3.855, 10.898], [3.363, 1.847, 8.873], [7.928, 9.235, 3.969], [10.591, 6.168, 1.618], [7.418, 3.888, 10.707], [6.4, 11.196, 3.014], [1.515, 8.994, 4.837], [1.361, 0.418, 4.675], [3.036, 4.298, 8.133], [10.692, 2.158, 4.754], [4.272, 6.088, 10.425], [1.405, 8.488, 2.156], [10.156, 7.78, 3.853], [4.096, 7.132, 1.535], [8.539, 3.186, 6.134], [6.266, 8.498, 6.576], [5.889, 10.987, 5.628], [7.156, 4.118, 4.05], [3.339, 1.954, 0.204], [1.762, 5.96, 8.935], [7.523, 9.501, 1.335], [7.729, 5.749, 6.059], [10.18, 10.261, 4.875], [8.817, 3.802, 8.798], [9.047, 8.261, 6.183], [4.315, 2.531, 6.542], [9.658, 3.137, 10.905], [3.417, 7.979, 3.898], [1.688, 2.439, 6.801], [3.503, 10.848, 3.979], [0.456, 7.475, 11.168], [10.882, 7.718, 8.218], [1.905, 5.651, 6.489], [6.833, 6.182, 9.674], [9.82, 0.886, 0.94], [7.345, 10.571, 10.209], [8.232, 7.488, 8.274], [9.435, 9.991, 8.136], [2.695, 8.637, 11.013], [5.513, 2.027, 4.306], [5.367, 6.199, 3.617], [5.582, 8.791, 3.013], [5.58, 8.687, 10.924], [7.955, 0.969, 4.713], [10.401, 3.238, 2.159], [10.385, 5.824, 10.463], [2.945, 1.911, 4.332], [9.688, 1.197, 7.209], [0.431, 10.759, 7.109], [8.094, 8.061, 10.535], [10.848, 0.505, 9.496], [7.931, 6.366, 2.546], [5.677, 10.568, 8.209], [0.532, 10.132, 0.301], [7.928, 2.821, 1.522], [3.914, 9.527, 6.507], [4.739, 3.705, 10.093], [5.492, 1.073, 10.227], [9.64, 4.931, 4.318], [1.0, 1.787, 0.303], [6.22, 4.565, 1.201], [1.099, 3.814, 4.354], [3.756, 4.282, 4.686], [1.468, 6.348, 3.858], [7.319, 1.366, 8.425]], "Si": [[4.709, 7.452, 2.939], [8.204, 4.513, 5.164], [5.471, 9.895, 6.758], [9.353, 8.921, 4.614], [6.491, 0.257, 9.229], [4.285, 2.107, 10.206], [10.51, 11.256, 8.064], [1.728, 7.869, 3.578], [3.067, 2.697, 7.556], [6.896, 9.682, 2.793], [9.522, 2.435, 1.103], [1.321, 8.792, 0.532], [9.545, 8.445, 7.803], [7.071, 9.232, 11.086], [6.421, 0.677, 4.439], [4.256, 2.791, 4.931]]}}, "structure_relaxed_by_dft": {"cubic_cell_side_angstrom": 11.259, "positions_angstrom": {"Al": [[3.125, 4.803, 9.96], [1.175, 2.201, 5.174], [5.827, 5.055, 10.594], [0.253, 6.737, 9.452], [8.488, 2.454, 7.788], [2.19, 5.096, 4.827], [9.543, 6.364, 2.988], [7.445, 7.307, 6.575], [11.186, 0.456, 11.204], [10.744, 3.635, 3.746], [3.334, 9.398, 4.89], [6.621, 5.288, 2.879], [9.279, 1.539, 5.478], [4.176, 7.725, 11.152], [0.524, 10.304, 5.48]], "B": [[8.697, 3.639, 10.095], [2.157, 5.351, 7.732], [10.753, 6.404, 0.324], [7.209, 3.667, 0.809], [2.045, 2.554, 0.075], [2.684, 0.549, 4.257], [7.684, 7.159, 9.57]], "O": [[2.035, 3.869, 10.902], [3.358, 1.833, 8.881], [7.92, 9.246, 3.957], [10.554, 6.177, 1.602], [7.4, 3.867, 10.689], [6.378, 11.191, 2.976], [1.511, 8.973, 4.817], [1.387, 0.401, 4.759], [3.02, 4.281, 8.137], [10.688, 2.126, 4.726], [4.277, 6.082, 10.391], [1.402, 8.463, 2.136], [10.147, 7.772, 3.849], [4.144, 7.123, 1.511], [8.55, 3.167, 6.106], [6.239, 8.485, 6.557], [5.878, 10.968, 5.591], [7.14, 4.094, 4.036], [3.332, 1.95, 0.24], [1.762, 5.952, 8.935], [7.505, 9.47, 1.327], [7.712, 5.728, 6.045], [10.169, 10.254, 4.898], [8.812, 3.798, 8.772], [9.012, 8.243, 6.155], [4.293, 2.526, 6.532], [9.642, 3.132, 10.891], [3.399, 7.951, 3.868], [1.666, 2.424, 6.823], [3.489, 10.828, 3.924], [0.443, 7.48, 11.126], [10.857, 7.7, 8.179], [1.9, 5.648, 6.484], [6.837, 6.161, 9.681], [9.802, 0.876, 0.963], [7.357, 10.563, 10.18], [8.204, 7.463, 8.242], [9.372, 9.963, 8.118], [2.7, 8.61, 10.985], [5.493, 2.029, 4.293], [5.356, 6.183, 3.635], [5.57, 8.784, 3.053], [5.587, 8.679, 10.866], [7.942, 0.971, 4.685], [10.405, 3.245, 2.156], [10.345, 5.828, 10.417], [2.928, 1.916, 4.331], [9.673, 1.175, 7.186], [0.419, 10.677, 7.148], [8.108, 8.057, 10.498], [10.773, 0.497, 9.496], [7.908, 6.365, 2.566], [5.676, 10.569, 8.181], [0.539, 10.125, 0.301], [7.925, 2.813, 1.531], [3.892, 9.543, 6.473], [4.728, 3.693, 10.09], [5.493, 1.067, 10.227], [9.626, 4.919, 4.302], [0.98, 1.795, 0.28], [6.21, 4.56, 1.208], [1.094, 3.81, 4.392], [3.748, 4.292, 4.674], [1.443, 6.327, 3.845], [7.312, 1.386, 8.409]], "Si": [[4.711, 7.436, 2.937], [8.195, 4.494, 5.147], [5.455, 9.892, 6.735], [9.338, 8.918, 4.603], [6.489, 0.27, 9.21], [4.279, 2.094, 10.217], [10.463, 11.215, 8.063], [1.708, 7.847, 3.563], [3.053, 2.682, 7.564], [6.879, 9.672, 2.783], [9.519, 2.432, 1.112], [1.324, 8.78, 0.518], [9.511, 8.42, 7.77], [7.077, 9.221, 11.049], [6.407, 0.686, 4.406], [4.242, 2.799, 4.92]]}}, "run_times": ["melt and quench on the learned potential PET-MAD-S 1.6 (with VASP's single points, to correct its pressure), 6 runs (100 to 103 atoms): 8,913 to 9,529 s each on 4 vCPUs (AMD EPYC).", "r²SCAN+rVV10 relaxation in VASP, 6 runs (100 to 103 atoms): 268 to 798 s each on 16 vCPUs (AMD EPYC).", "r²SCAN response to a field in VASP, 4 runs (100 to 103 atoms): 903 to 1,424 s each on 16 vCPUs (AMD EPYC).", "r²SCAN+rVV10 force constants in VASP, 4 runs (100 to 103 atoms): 553 to 749 s each on 16 vCPUs (AMD EPYC).", "r²SCAN+rVV10 elastic constants in VASP, 6 runs (100 to 103 atoms): 1,011 to 1,334 s each on 16 vCPUs (AMD EPYC).", "HSE06 levels in VASP, 4 runs (100 to 103 atoms): 108 to 148 s each on 16 vCPUs (AMD EPYC).", "r²SCAN optical spectrum in VASP, 4 runs (100 to 103 atoms): 651 to 762 s each on 16 vCPUs (AMD EPYC).", "r²SCAN response to a field in VASP (again, by damped steps, as the Born charges had missed their sum rule), 2 runs (103 atoms): 1,903 to 2,141 s each on 16 vCPUs (AMD EPYC)."]}